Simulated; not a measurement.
{"material": "amorphous Ca₅₄B₂₄Si₁₅Zr₇", "nominal_atomic_percent": {"B": 24.0, "Ca": 54.0, "Si": 15.0, "Zr": 7.0}, "how_its_cells_were_made": "The learned potential PET-MAD-S 1.6 cooled 6 melts of about 100 atoms (starting temperature 2600 to 2900 K) at 72 to 80 K/ps, with its pressure corrected to DFT's, to 45% of their starting temperature, and then to 300 K in a few ps. VASP, in r²SCAN at one k-point, without spin, then relaxed each glass's atoms and volume at 0 K. So fast a quench leaves more disorder than a real glass has, and the composition may really crystallise or unmix.", "cell": "Number 6 of 6. One cell's values scatter about the glass's.", "atoms_in_the_cell": {"B": 24, "Ca": 54, "Si": 15, "Zr": 7}, "structure": {"method": "A learned potential's quench, relaxed in r²SCAN by VASP.", "cubic_cell_side_angstrom": 14.006, "positions_angstrom": {"B": [[9.38, 2.14, 2.15], [9.33, 5.25, 1.69], [12.26, 8.36, 12.15], [9.68, 2.1, 3.88], [9.84, 6.64, 13.05], [13.68, 8.93, 12.4], [6.26, 2.02, 3.13], [13.65, 8.37, 2.66], [13.19, 5.36, 2.07], [13.62, 6.92, 2.09], [5.65, 0.79, 3.92], [13.04, 13.67, 4.97], [3.12, 13.38, 13.61], [11.0, 7.51, 12.56], [6.85, 11.06, 12.36], [11.25, 2.3, 4.51], [9.32, 3.55, 1.16], [12.57, 1.2, 4.71], [10.56, 2.35, 0.94], [8.02, 4.66, 0.72], [12.78, 2.44, 3.61], [8.92, 5.94, 0.13], [12.68, 12.35, 5.81], [5.62, 10.74, 13.26]], "Ca": [[2.21, 11.31, 8.02], [4.4, 10.58, 5.07], [3.03, 2.1, 13.44], [13.71, 6.39, 8.09], [6.54, 2.37, 5.93], [0.7, 12.79, 0.82], [4.78, 9.09, 1.71], [10.56, 7.27, 9.91], [7.15, 2.16, 0.42], [10.88, 2.98, 9.03], [13.11, 3.37, 6.15], [11.09, 7.38, 1.43], [7.28, 11.69, 1.01], [5.3, 5.17, 0.61], [13.35, 2.51, 0.6], [0.95, 1.19, 3.78], [1.32, 8.62, 0.58], [7.35, 9.27, 8.19], [5.76, 6.45, 4.92], [7.56, 5.26, 11.99], [10.7, 11.22, 7.64], [7.68, 5.17, 8.21], [1.13, 8.79, 5.12], [5.62, 13.64, 12.65], [11.99, 0.13, 11.1], [8.01, 10.76, 4.35], [11.96, 10.55, 13.89], [7.85, 7.51, 2.06], [7.25, 13.11, 7.59], [0.6, 3.2, 10.3], [3.99, 7.93, 8.32], [1.52, 7.61, 11.09], [4.34, 1.52, 9.54], [10.42, 0.08, 5.72], [3.98, 3.05, 3.42], [4.1, 13.39, 2.2], [1.97, 5.98, 2.82], [12.51, 6.51, 4.56], [8.51, 8.98, 12.75], [10.55, 4.01, 12.9], [11.7, 10.44, 4.13], [13.22, 10.18, 9.97], [4.9, 8.45, 12.17], [1.7, 13.25, 11.31], [2.8, 4.32, 6.86], [8.85, 12.02, 10.78], [13.45, 13.99, 7.68], [7.94, 1.68, 10.43], [13.35, 6.12, 13.3], [9.67, 7.7, 5.98], [5.21, 11.29, 10.25], [9.8, 13.95, 13.97], [3.67, 0.16, 6.0], [4.29, 4.99, 10.53]], "Si": [[0.78, 10.57, 12.46], [10.06, 0.04, 8.75], [14.0, 3.99, 3.3], [6.18, 13.09, 4.73], [9.56, 5.86, 3.68], [6.45, 7.19, 10.01], [0.11, 10.29, 2.61], [13.54, 10.88, 6.76], [2.56, 10.32, 10.86], [12.4, 8.78, 6.97], [5.57, 2.82, 12.01], [10.91, 5.4, 7.42], [9.62, 10.06, 1.82], [9.82, 12.38, 2.53], [2.48, 10.81, 2.52]], "Zr": [[7.99, 0.38, 3.19], [3.28, 11.16, 13.59], [11.34, 0.73, 2.64], [11.21, 3.93, 2.66], [7.83, 3.79, 3.04], [0.8, 11.99, 4.62], [9.74, 3.9, 5.56]]}}, "density": {"method": "The volume that VASP's r²SCAN gave after the learned potential's quench.", "known_error": "Against 31 measured amorphous metals it was 3% high on average, and its root-mean-square error in a change was 9%.", "g_per_cm3": 2.11}, "resistivity": {"method": "Calculated by the Kubo–Greenwood formula, in r²SCAN without spin, by our plane-wave PAW DFT code, at 500 eV on a shifted 3×3×3 mesh. The formula's delta function is broadened to a half-width of 0.1 eV at 1/e of its height. The conductivity is averaged over the axes. The structure is VASP's relaxed one, with no thermal motion, so the temperature enters only by the Fermi function. Spin–orbit coupling, localisation beyond the cell, and a real sample's impurities, voids and surfaces are left out.", "known_error": "It narrowly missed our bar on 93 measured amorphous metals with under 40% of Mn, Fe and Co. It was about 10% low on average, and the root-mean-square error of the logarithm was 26% (32% among films), against 53% for one constant. By a split made afterwards, the 71 that are based on transition metals give 21% against 28%, with 83% of clearly different pairs in the right order, where our bar is 85%. All ten that measure over 300 µΩ cm came out at 0.4 to 0.7 of that. Only one of the 93 held nitrogen, and none was a boride or phosphide of an early transition metal.", "at_300_k_microohm_cm": 314.0, "at_other_broadenings_microohm_cm": {"0.05 eV": 331.0, "0.2 eV": 304.0, "0.4 eV": 307.0}, "notes_on_the_results": {"cautions": ["The ten checked alloys that were calculated at over 200 µΩ cm came out at 0.5 to 1.4 of their measured values, and mostly too low."]}}, "density_of_states": {"method": "Our sums over the same levels, in r²SCAN without spin, by our plane-wave PAW DFT code, each broadened by exp(−x²/s²) with s = 0.15 eV, and counting both spins.", "known_error": "It wasn't checked against measurements. A measured Sommerfeld coefficient is larger than the bare one, by the electrons' coupling to vibrations and spins.", "at_the_fermi_level_per_ev_and_atom": 0.6}, "run_times": ["r²SCAN ground state and Kubo–Greenwood sums in our DFT code (100 atoms): 279 s on 16 vCPUs (AMD EPYC)."]}